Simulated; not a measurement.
{"formula": "Ba5AgAu", "space_group": "P2_1/m", "property": "Bader charges", "method": {"name": "r²SCAN, with Bader's analysis of the density", "program": "our DFT code", "known_error": "In our tests on over 100 crystals, our DFT code's and VASP's mean charges of an element differed by 0.01 e in the median, and by about 0.3 e at most, in perchlorates, where our DFT code's match a calculation with all the electrons."}, "notes": ["Sites are numbered by element in the order of the structure's list, and are given only where an element's atoms differ by 0.05 e or more.", "A Bader charge is not an oxidation state: in a salt it's usually smaller, and in an alloy it also counts how the atoms share the space.", "Our own script averages the atoms' charges, and gives any maximum of the density on a bond between two like atoms of a non-metal or metalloid to those atoms.", "The values leave out spin–orbit coupling.", "The remaining notes are on the crystal's structure and ground state.", "r²SCAN can give a metal moments that are too large, or that the real one lacks, and can choose the wrong order."], "caution": "Some of these results are doubtful; see the notes after them.", "structure": {"cell": {"a": 9.465, "b": 4.77, "c": 15.046, "beta": 93.35}, "sites": [["Ba", "2e", 0.061, 0.25, 0.1743], ["Ba", "2e", 0.3558, 0.25, 0.7759], ["Ba", "2e", 0.3629, 0.25, 0.3775], ["Ba", "2e", 0.6832, 0.25, 0.9856], ["Ba", "2e", 0.8601, 0.25, 0.4245], ["Ag", "2e", 0.9177, 0.25, 0.6554], ["Au", "2e", 0.4269, 0.25, 0.1489]], "relaxed_in": "r²SCAN", "starting_structure": "a calculated one from the Alexandria database"}, "values": {"mean_charges_e": null}, "ground_state": {"method": "r²SCAN", "program": "our DFT code", "energy_above_hull_meV_per_atom": 32, "magnetic_order": "ferromagnetic", "kind_of_order_is_decided_in_this_method": false}, "notes_on_the_results": {"notes": ["A run for this analysis departs from the ground state's: a moment differs by 0.35 μB. So one of the two isn't converged, or they are in different states. For that reason its figures, which follow, don't count as the crystal's values.", "Bader charges, in e, as each element's mean: Ba +0.69, Ag −1.65 and Au −1.83.", "Where an element's atoms differ, their charges by site are: Ba1 +0.73, Ba2 +0.46, Ba3 +0.82, Ba4 +0.78 and Ba5 +0.68.", "The atoms' regions have mean volumes, in Å³, of: Ba 47.5, Ag 51.6 and Au 50.1.", "The remaining notes are on the crystal's structure and ground state.", "The magnetic order is undecided, since no order with opposed spins was tried."]}, "run_times": {"this_property": ["Our DFT code, r²SCAN single point with Bader charges, 2 runs (14 atoms, 144 k-points, spin-polarised): 8.3 to 12 min each on 16 vCPUs (AMD EPYC)."]}}